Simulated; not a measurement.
{"formula": "C17H15CdNO6", "space_group": "C2/c", "property": "relaxed structure and formation energy", "method": {"name": "r²SCAN+rVV10", "program": "dft", "known_error": "On molecular and organic crystals with hydrogen in our tests, none with a Hubbard U, it put 14 formation energies 0.1 eV per atom below their measured enthalpies, and made volumes 5% too small, on average. Its competing phases and elements may have used any of our builds. Put on one zero, their energies agreed within 0.13 meV per atom in nine of ten, but about one magnetic run in fifty ended in another state."}, "notes": ["The hull is built from a list of measured and predicted phases of these elements, in the same method. Most of those were relaxed by a learned potential and then loosely by DFT, which in a few left the potential's cell as it was.", "The formation energy leaves out zero-point energy, which matters with so much hydrogen.", "An organic compound can lie far above the hull and still keep, since its bonds change only over high barriers.", "The groups are judged by their atoms' distances, and leave out bonds to metals.", "A label such as H1 counts that element's sites, in the structure's order.", "The formation energy is relative to N₂ molecules, H₂ molecules, hcp Cd, graphite and O₂ molecules.", "Our list of phases has no other structure of this formula, so none was compared.", "The gap in r²SCAN+rVV10 is typically 20 to 30% too narrow, by our tests."], "structure": {"cell": {"a": 10.053, "b": 20.693, "c": 7.569, "beta": 107.81}, "sites": [["N", "4e", 0, 0.2457, 0.25], ["H", "4e", 0, 0.8518, 0.25], ["H", "8f", 0.0226, 0.256, 0.5958], ["H", "8f", 0.0243, 0.453, 0.5953], ["H", "8f", 0.1355, 0.4135, 0.9135], ["H", "8f", 0.1364, 0.2963, 0.9134], ["H", "8f", 0.2048, 0.0295, 0.2151], ["H", "8f", 0.2142, 0.2413, 0.3188], ["H", "8f", 0.2253, 0.1223, 0.3326], ["Cd", "4e", 0, 0.3556, 0.25], ["C", "4e", 0, 0.0396, 0.25], ["C", "4e", 0, 0.1105, 0.25], ["C", "4e", 0, 0.9041, 0.25], ["C", "8f", 0.0213, 0.4118, 0.8545], ["C", "8f", 0.0222, 0.2976, 0.8542], ["C", "8f", 0.1146, 0.0051, 0.2326], ["C", "8f", 0.1157, 0.0621, 0.7342], ["C", "8f", 0.12, 0.2124, 0.2893], ["C", "8f", 0.1244, 0.1458, 0.2925], ["C", "8f", 0.2428, 0.0969, 0.7223], ["O", "8f", 0.0298, 0.3545, 0.5799], ["O", "8f", 0.1619, 0.4363, 0.3128], ["O", "8f", 0.2464, 0.3433, 0.2469]], "relaxed_in": "r²SCAN+rVV10", "before_relaxation": {"source": "a measured one from the Crystallography Open Database", "space_group": "C2/c", "cell": {"a": 10.17, "b": 20.659, "c": 7.672, "beta": 104.26}, "sites": [["N", "4e", 0, 0.2452, 0.25], ["H", "4e", 0, 0.8577, 0.25], ["H", "8f", 0.0125, 0.259, 0.6024], ["H", "8f", 0.0154, 0.4495, 0.6028], ["H", "8f", 0.1192, 0.4131, 0.8918], ["H", "8f", 0.1203, 0.2964, 0.8896], ["H", "8f", 0.1925, 0.0257, 0.2279], ["H", "8f", 0.1977, 0.2342, 0.3208], ["H", "8f", 0.2029, 0.1237, 0.3283], ["Cd", "4e", 0, 0.3554, 0.25], ["C", "4e", 0, 0.0377, 0.25], ["C", "4e", 0, 0.1095, 0.25], ["C", "4e", 0, 0.9027, 0.25], ["C", "8f", 0.0211, 0.4114, 0.8518], ["C", "8f", 0.022, 0.2974, 0.8513], ["C", "8f", 0.1152, 0.0033, 0.2373], ["C", "8f", 0.1162, 0.0641, 0.7386], ["C", "8f", 0.1162, 0.2116, 0.2924], ["C", "8f", 0.1199, 0.145, 0.2956], ["C", "8f", 0.2442, 0.0987, 0.7307], ["O", "8f", 0.0275, 0.3541, 0.5772], ["O", "8f", 0.1587, 0.4337, 0.296], ["O", "8f", 0.2481, 0.3411, 0.2432]]}}, "values": {"formation_energy_eV_per_atom": -0.33, "energy_above_hull_meV_per_atom": 193, "cohesive_energy_eV_per_atom": 5.06, "band_gap_eV": 3.35, "gap_is_direct": true, "least_direct_gap_eV": 3.35, "density_g_per_cm3": 1.96, "volume_Å3_per_atom": 9.37, "magnetic_order": "none", "covalent_groups_of_non_metals_per_formula_unit": {"C13H7NO4": 1, "C4H8O2": 1}, "dimensions_of_bonding": 3, "is_polar": false, "nearest_neighbours_Å": {"H–C": 1.08, "C–O": 1.26, "N–C": 1.34, "C–C": 1.38, "N–Cd": 2.27}, "neighbours": {"N": "2 C at 1.34 Å (118° apart) and 1 Cd at 2.27 Å", "H1, H2, H3, H4, H5, H6, H7 and H8": "1 C at 1.08 to 1.10 Å", "Cd": "1 N at 2.27 Å and 6 O (2 at 2.28, 2 at 2.42 and 2 at 2.50 Å)", "C1, C2 and C7": "3 C at 1.39 to 1.49 Å", "C3, C6 and C9": "1 H at 1.08 Å and 2 C at 1.38 to 1.40 Å (C–C–C 120 to 121°)", "C4 and C5": "2 H at 1.09 to 1.10 Å (109° apart), 1 O at 1.44 Å and 1 C at 1.50 to 1.51 Å (O–C–C 110°)", "C8": "1 H at 1.08 Å, 1 N at 1.34 Å and 1 C at 1.38 Å (N–C–C 123°)", "C10": "2 O at 1.26 and 1.27 Å (123° apart) and 1 C at 1.49 Å", "O1": "2 C at 1.44 Å (110° apart) and 1 Cd at 2.42 Å", "O2 and O3": "1 C at 1.26 to 1.27 Å and 1 Cd at 2.28 to 2.50 Å (C–O–Cd 86 to 96°)"}, "shortest_distances_of_other_pairs_Å": {"Cd–C": 2.71}, "lowest_mixture_of_other_formulas": [{"formula": "C", "share_of_atoms": 0.412}, {"formula": "H2O", "space_group": "R-3", "share_of_atoms": 0.225, "formation_energy_eV_per_atom": -1.067, "structure_is_from": "the Materials Project"}, {"formula": "NH3·H2O", "space_group": "Pbca", "share_of_atoms": 0.175, "formation_energy_eV_per_atom": -0.675}, {"formula": "Cd(OH)2", "space_group": "Cm", "share_of_atoms": 0.125, "formation_energy_eV_per_atom": -1.19, "structure_is_from": "the Materials Project"}, {"formula": "CH4", "space_group": "I-43m", "share_of_atoms": 0.062, "formation_energy_eV_per_atom": -0.258, "structure_is_from": "the Materials Project"}], "energy_above_that_mixture_meV_per_atom": 193}, "measured": ["Measured at an unlisted temperature: a = 10.170 Å, b = 20.659 Å, c = 7.672 Å and β = 104.26° (Wang et al., Crystal Growth & Design, 2013; COD 4508117). The relaxed volume is 4.0% smaller. In the measured cell, the relaxed fractional coordinates put every atom but H within 0.14 Å of its measured place, and every H within 0.23 Å. A measured place of H is often rough, above all where it was found with X-rays, which hardly see H and put it too near the atom that it is bonded to."], "notes_on_the_results": {"notes": ["DFT reaches this structure both by itself and after a learned potential has taken the relaxation's first steps. No distortion of lower symmetry was looked for, except any that an order of spins or orbitals brings, so the crystal may be unstable against one.", "No moments survive from a start with parallel spins.", "The band gap is direct, at a point near k = (0.08, 0.08, −0.45). The valence bands are as high at Γ, to within 0.01 eV. Here k is in the reciprocal axes of the conventional cell."]}, "run_times": {"relaxation_and_ground_state": ["The learned potential PET-MAD, first guess at the structure, which DFT may not use (80 atoms): 42 s on 4 vCPUs (AMD EPYC).", "r²SCAN+rVV10 single point, 3 runs (80 atoms): from 13 s (12 k-points, spin-polarised) to 22 s (60 k-points) on 16 vCPUs (AMD EPYC), summing to 54 s.", "r²SCAN+rVV10 relaxation, 3 runs (80 atoms): from 13 s (20 k-points, 2 steps) to 34 s (12 k-points, 11 steps) on 16 vCPUs (AMD EPYC), summing to 78 s.", "r²SCAN+rVV10 single point with band energies, 3 runs (80 atoms, 20 k-points): from 21 s (bands at 21 k-points) to 29 s (bands at 46 k-points) on 16 vCPUs (AMD EPYC), summing to 76 s.", "Together these used 58 vCPU-minutes."]}}